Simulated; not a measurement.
{"formula": "K2Sc2SnO6", "space_group": "C2/m", "property": "band gap", "method": {"name": "HSE06, without phonons or spin–orbit coupling, but for the values that name the coupling", "program": "dft", "known_error": "In our tests on crystals other than halides to which it gave 4 to 6 eV, HSE06 missed 14 measured band gaps by 0.4 eV on average, nearly always too narrow, and 28 edges of absorption by as much, either way."}, "notes": ["The change that spin–orbit coupling makes to the gap is from HSE06 made self-consistent with it.", "Coordinates of k are in the reciprocal axes of the conventional cell."], "structure": {"cell": {"a": 5.515, "b": 9.52, "c": 6.528, "beta": 106.62}, "sites": [["K", "4g", 0, 0.1685, 0], ["Sc", "4h", 0, 0.3343, 0.5], ["Sn", "2c", 0, 0, 0.5], ["O", "4i", 0.2659, 0, 0.3302], ["O", "8j", 0.2195, 0.166, 0.6705]], "relaxed_in": "r²SCAN", "starting_structure": "a calculated one from the Alexandria database"}, "values": {"band_gap_eV": 5.32, "gap_type": "indirect", "valence_top_at": "zone-boundary point k = (0, 1, 0)", "conduction_bottom_at": "Γ", "least_direct_gap_eV": 5.52, "least_direct_gap_at": "Γ", "band_gap_with_spin_orbit_eV": 5.32, "least_direct_gap_with_spin_orbit_eV": 5.5}, "ground_state": {"method": "r²SCAN", "program": "dft", "energy_above_hull_meV_per_atom": 8, "band_gap_eV": 4.29, "band_gap_with_spin_orbit_eV": 4.29, "magnetic_order": "none"}, "run_times": {"this_property": ["HSE06 single point with band energies, 2 runs (11 atoms): 4 s (3×3×3 k-mesh, bands at 1 k-point) and 16 s (36 k-points, bands at 6 k-points) on 16 vCPUs.", "HSE06+SOC single point with band energies (11 atoms, 3×3×3 k-mesh, bands at 1 k-point): 30 s on 16 vCPUs (AMD EPYC).", "Together these used 13 vCPU-minutes."]}}